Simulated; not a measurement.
{"formula": "EuAu2", "space_group": "Imma", "property": "orbital make-up of the electronic states", "method": {"name": "r²SCAN, with Löwdin's projections of the states", "program": "our DFT code", "known_error": "In our tests on 61 crystals, our DFT code and VASP agreed within 0.05 eV on a centre and 1 point on a share nine times in ten, but another choice of orbitals often changes a share by 10 to 60% of itself, and typically moves a centre by 0.1 eV, or by 0.3 for an early metal's d and 0.7 for a metal's p."}, "notes": ["Our DFT code projects the states on free atoms' orbitals, made orthogonal by Löwdin's method, and our own script averages over energy, so counts and shares are approximate.", "A shell's centre is the mean energy of the middle 80% of its filled states, over all its element's atoms, and its marks are the means around their 10% and 90% points. Its count includes its share of the bonds, so a formally empty shell has one too.", "Energies are from the Fermi level, and states are counted down to −12 eV, or −17 for Eu 5d. A shell may have gaps between its marks, so its centre is a mean and needn't be a level. Weight in a distant band can pull a mark far out, and the centre too.", "Densities of states are of both spins, and are converged to about 5%, except beside narrow peaks and in dips. Those at the Fermi level are averaged over about 0.1 eV, so beside a steep edge they take in its tail.", "The rest of the states lies in shells that aren't named, such as most elements' outer s, or in no orbital, as between the atoms. Most metals' empty p shells aren't projected on, so their neighbours' counts and shares take in part of that weight.", "The d shell of Eu is wide enough to take in part of the neighbours' states, so its weight in the filled states and at the Fermi level can be too high.", "These states are calculated without spin–orbit coupling, which would split Au 5d and Eu 4f.", "The remaining notes are on the crystal's structure and ground state.", "r²SCAN puts Eu's filled 4f levels too high, which narrows the gap of a compound of divalent Eu or closes it, and its volume can be 5% too small.", "r²SCAN can choose the wrong magnetic order in a metal."], "caution": "The crystal's structure or ground state is in some doubt; see the notes after the results.", "values": {"filled_shells": {"Eu 5d": {"electrons_per_atom": 1.6, "centre_eV": -3.31, "lower_mark_eV": -6.1, "upper_mark_eV": -0.5}, "Eu 4f": {"electrons_per_atom": 6.9, "centre_eV": -0.37, "lower_mark_eV": -0.5, "upper_mark_eV": -0.3}, "Au 5d": {"electrons_per_atom": 9.7, "centre_eV": -4.57, "lower_mark_eV": -5.8, "upper_mark_eV": -3.1}}, "states_at_the_fermi_level_per_eV_per_atom": 0.42, "mean_states_per_eV_per_atom_in_ranges_from_the_fermi_level": {"−1.5 to 0 eV": 1.77, "−0.3 to 0 eV": 0.81, "0 to 0.3 eV": 0.48, "0 to 1.5 eV": 0.58}, "shares_at_the_fermi_level_percent": {"Eu 5d": 30, "Eu 4f": 29, "Au 5d": 7, "the rest": 34}, "states_at_the_fermi_level_per_eV_per_atom_of_its_element": {"Eu 5d": 0.38, "Eu 4f": 0.36, "Au 5d": 0.043}}, "structure": {"cell": {"a": 4.72, "b": 7.283, "c": 8.223}, "sites": [["Eu", "4e", 0, 0.25, 0.0361], ["Au", "8h", 0, 0.0397, 0.6636]], "relaxed_in": "r²SCAN", "starting_structure": "a calculated one from the Materials Project"}, "ground_state": {"method": "r²SCAN", "program": "our DFT code", "energy_above_hull_meV_per_atom": 0, "magnetic_order": "ferromagnetic"}, "notes_on_the_results": {"notes": ["Within 1.5 eV of the Fermi level the density of states, per eV and atom and averaged over about 0.1 eV, is highest (9.61) at −0.35 eV. It stays above half of that from −0.47 to −0.28 eV. Within 1.5 eV of the Fermi level it is lowest (0.27) at −1.35 eV.", "The remaining notes are on the crystal's structure and ground state.", "Spin–orbit coupling takes the ground state's density of states at the Fermi level from 0.42 to 0.59 per eV per atom. So large a change may come from a sharp peak, and is then unreliable."]}, "run_times": {"this_property": ["Our DFT code, r²SCAN single point with density of states (6 atoms, 9×9×9 k-mesh, 16×16×16 k-mesh for the density of states, spin-polarised): 74 s on 16 vCPUs (AMD EPYC)."]}}